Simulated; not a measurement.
{"material": "Cu(111) on Mo₂C(101) (ζ-Fe₂N structure)", "family": "metal films on conducting carbides and nitrides", "design": {"metal": "Cu(111)", "substrate": "Mo2C(101)"}, "interface": "Cu(111) on Mo₂C(101) (ζ-Fe₂N structure)", "metal_structure": "fcc", "model": "A clean film on a clean face, at 0 K. It is strained to a common cell with at least six of its atoms to a layer, and never to a smaller one or a multiple of that, even where the two lattices match, so it usually meets the face at many different sites. The work of adhesion is the work to part them, or twice the metal's surface energy if that is less. The contact angle follows from it by the Young–Dupré equation.", "method": "r²SCAN+rVV10 with PAW, in the DFT code. The learned potential PET-MAD searched for the face's reconstruction and the film's placing, and DFT relaxed the lowest that it found, with the ceramic's lower half held and the film's outer layers rigid. There is no dipole correction. The search had left different reconstructions on the slab's top and its underside, and the film was laid on each. The first is the top's, and the second is the underside's, copied to the top. The work is counted from the more stable interface, which is the first, to the lower of the two bare slabs and of the two free films. The structures, the distances and the work before the sides relax are that interface's. The ceramic's surface energy is that of a slab with the lower of those two reconstructions on both sides, by r²SCAN+rVV10, with its own PAW datasets and a smooth cutoff centred on 450 eV. The metal's surface energy is for the film's own strain, by r²SCAN+rVV10, with its own PAW datasets and a smooth cutoff centred on 450 eV. The crystal was strained in the plane as the film is, and its planes' spacing was relaxed. A slab of eight such planes, with one cell in the plane and so no room to reconstruct, was relaxed along its normal, and counted from that crystal. Left free, its planes had moved sideways by under 0.5 Å. With no strain that method gives 1.87 J/m², against 1.85 at 450 eV in the DFT code. Each material's crystal and the ceramic's surface energy were calculated once beforehand, and aren't among this design's timed runs. The crystals are from the DFT code.", "check_against_measurements": {"summary": "The work of adhesion was compared with published wetting, mostly read at second hand (Samsonov 1980, Xiao 1996, Nicholas 1998, Frage 2002, and others). Nearly all is of liquid drops, whose works were divided by 0.78, the median ratio of the liquids' measured tensions to the calculated surface energies. Only six pairs on these crystals were scored, too few for a verdict. Changes between Ag, Cu, Co and Ni on TiN were 0.89 J/m² off, against 1.68 for predicting none. The one change of substrate was 2.7 J/m² off, against a single doubtful angle for Co on ZrN, so the least change is supported only for a change of metal. On TiN and TiC, Ag, Cu, Co and Sn came out 0.5 to 1.2 J/m² too high. Pairs that reacted in the laboratory or were disputed were left out, though some are allowed here, such as Co on TiC. The angle was not scored, and the height is unchecked. Those six are all on the rock salt structure. Two that were found later, Cu on Mo₂C and Ag on Ti₂SnC, were missed by 0.1 and 0.2 J/m². The second was calculated to wet fully, so its value is just twice silver's surface energy. The other structures are unchecked, as are films of Sb, Bi and compounds.", "properties": {"work of adhesion": {"bar": "missed, with an error in a change of 1.30 J/m² where at most 0.45 was allowed, on 4 independent changes where 8 were needed", "least_change_taken_as_resolved": "1.5 J/m²"}}}, "caution": "Some of these results are doubtful; see the notes after them.", "work_of_adhesion_J_per_m2": 3.12, "work_to_part_J_per_m2": 3.12, "work_to_part_before_sides_relax_J_per_m2": 3.92, "work_to_part_by_PET_MAD_J_per_m2": null, "given_back_as_sides_relax_J_per_m2": null, "contact_angle_degrees": 46, "metal_surface_energy_J_per_m2": 1.83, "ceramic_surface_energy_mean_of_both_faces_J_per_m2": 3.02, "first_layer_above_highest_ceramic_atom_angstrom": 1.69, "first_layer_to_nearest_ceramic_atom": {"Cu–Mo": {"least_angstrom": 2.5, "mean_angstrom": 2.64, "film_atoms": 14, "film_atoms_near_the_least": 14, "near_means_within_angstrom": 0.35}, "Cu–C": {"least_angstrom": 1.97, "mean_angstrom": 2.63, "film_atoms": 14, "film_atoms_near_the_least": 6, "near_means_within_angstrom": 0.35}}, "in_the_top_angstrom_of_a_cell_of_the_bare_face": "2 C and 4 Mo, for the reconstruction under the film", "area_angstrom2": 84.8, "film_principal_strains": [0.0537, 0.0469], "angle_as_laid_between_film_shortest_in_plane_bond_and_face_shortest_repeat_degrees": 11.0, "k_mesh": [4, 2, 1], "crystals": ["Mo₂C is indexed in Pbcn, with a = 4.718 Å, b = 6.040 Å, c = 5.197 Å, as DFT relaxed it. It started from the Materials Project's entry mp-1552, which PET-MAD relaxed first."], "structure_relaxed_by_PET_MAD": {"cell_angstrom": [[-7.02, 0.0, 0.0], [0.0, -12.08, 0.0], [0.0, 0.0, 28.017]], "elements": ["Mo", "Mo", "Mo", "Mo", "C", "C", "C", "C", "Mo", "Mo", "Mo", "Mo", "Mo", "Mo", "Mo", "Mo", "C", "C", "C", "C", "Mo", "Mo", "Mo", "Mo", "Mo", "Mo", "Mo", "Mo", "C", "C", "C", "C", "Mo", "Mo", "Mo", "Mo", "Mo", "Mo", "Mo", "Mo", "C", "C", "C", "C", "Mo", "Mo", "Mo", "Mo", "Mo", "Mo", "Mo", "Mo", "C", "C", "C", "C", "Mo", "Mo", "Mo", "Mo", "Mo", "Mo", "Mo", "Mo", "C", "C", "C", "C", "Mo", "Mo", "Mo", "Mo", "Cu", "Cu", "Cu", "Cu", "Cu", "Cu", "Cu", "Cu", "Cu", "Cu", "Cu", "Cu", "Cu", "Cu", "Cu", "Cu", "Cu", "Cu", "Cu", "Cu", "Cu", "Cu", "Cu", "Cu", "Cu", "Cu", "Cu", "Cu", "Cu", "Cu", "Cu", "Cu", "Cu", "Cu", "Cu", "Cu", "Cu", "Cu", "Cu", "Cu", "Cu", "Cu", "Cu", "Cu", "Cu", "Cu", "Cu", "Cu", "Cu", "Cu", "Cu", "Cu", "Cu", "Cu", "Cu", "Cu"], "positions_angstrom": [[-6.094, -2.262, 5.5], [-6.094, -8.302, 5.5], [-6.236, -5.281, 5.655], [-6.236, -11.321, 5.655], [-1.283, -5.338, 5.688], [-1.283, -11.378, 5.688], [-4.729, -3.767, 5.515], [-4.729, -9.807, 5.515], [-3.352, -5.283, 6.053], [-3.352, -11.323, 6.053], [-3.399, -2.264, 6.266], [-3.399, -8.304, 6.266], [-1.224, -3.729, 7.119], [-1.224, -9.769, 7.119], [-1.192, -0.7, 7.238], [-1.192, -6.74, 7.238], [-4.725, -0.741, 5.513], [-4.725, -6.781, 5.513], [-6.771, -2.256, 7.381], [-6.771, -8.296, 7.381], [-5.303, -0.73, 7.677], [-5.303, -6.77, 7.677], [-5.309, -3.798, 7.677], [-5.309, -9.838, 7.677], [-3.107, -2.226, 8.815], [-3.107, -8.266, 8.815], [-3.076, -5.324, 8.804], [-3.076, -11.364, 8.804], [-5.149, -5.301, 9.147], [-5.149, -11.341, 9.147], [-1.639, -3.759, 9.147], [-1.639, -9.799, 9.147], [-0.207, -5.304, 9.407], [-0.207, -11.344, 9.407], [-0.174, -2.284, 9.443], [-0.174, -8.324, 9.443], [-5.019, -3.766, 10.61], [-4.992, -9.789, 10.585], [-4.981, -0.718, 10.626], [-4.963, -6.752, 10.632], [-0.056, -0.755, 10.891], [-0.04, -6.799, 10.88], [-3.582, -2.267, 10.916], [-3.562, -8.301, 10.931], [-2.125, -0.754, 11.189], [-2.112, -6.793, 11.166], [-2.13, -3.765, 11.169], [-2.123, -9.809, 11.178], [-6.968, -2.268, 12.384], [-6.956, -8.3, 12.372], [-6.905, -5.326, 12.381], [-6.926, -11.36, 12.402], [-1.965, -5.292, 12.626], [-1.972, -11.338, 12.694], [-5.486, -3.775, 12.678], [-5.476, -9.788, 12.6], [-4.039, -5.313, 12.9], [-4.04, -11.315, 12.902], [-3.991, -2.325, 12.964], [-3.938, -8.358, 13.008], [-1.794, -3.678, 13.976], [-1.78, -9.706, 13.994], [-1.924, -0.875, 14.056], [-1.802, -6.819, 14.041], [-3.949, -0.747, 14.366], [-3.8, -6.804, 14.487], [-0.393, -2.216, 14.644], [-0.372, -8.232, 14.62], [-5.942, -0.675, 14.452], [-5.816, -6.787, 14.537], [-6.115, -3.824, 14.626], [-6.047, -9.795, 14.561], [-8.982, -14.606, 16.428], [-13.606, -13.943, 16.596], [-10.87, -12.807, 16.354], [-10.411, -17.293, 15.654], [-8.024, -16.983, 16.259], [-11.409, -15.225, 16.427], [-10.203, -19.874, 16.218], [-7.606, -19.3, 16.477], [-12.594, -17.457, 16.677], [-10.586, -22.371, 16.11], [-8.062, -21.661, 16.519], [-12.491, -20.674, 16.7], [-8.387, -24.054, 16.408], [-12.986, -23.356, 16.63], [-10.474, -14.287, 18.471], [-8.043, -13.451, 18.49], [-12.484, -12.736, 18.474], [-10.948, -16.86, 18.394], [-8.539, -16.027, 18.456], [-13.041, -15.375, 18.436], [-11.57, -19.356, 18.457], [-9.152, -18.633, 18.306], [-13.802, -17.937, 18.543], [-11.983, -22.162, 18.51], [-9.629, -21.178, 18.363], [-7.073, -20.457, 18.546], [-10.012, -23.786, 18.397], [-7.529, -22.991, 18.527], [-12.053, -14.066, 20.462], [-9.546, -13.203, 20.462], [-7.039, -12.34, 20.462], [-12.555, -16.654, 20.462], [-10.048, -15.791, 20.462], [-7.54, -14.928, 20.462], [-13.056, -19.243, 20.462], [-10.549, -18.38, 20.462], [-8.042, -17.517, 20.462], [-13.557, -21.831, 20.462], [-11.05, -20.968, 20.462], [-8.543, -20.106, 20.462], [-11.552, -23.557, 20.462], [-9.045, -22.694, 20.462], [-9.045, -14.641, 22.518], [-13.557, -13.778, 22.518], [-11.05, -12.915, 22.518], [-9.546, -17.229, 22.518], [-7.039, -16.366, 22.518], [-11.552, -15.504, 22.518], [-10.048, -19.818, 22.518], [-7.54, -18.955, 22.518], [-12.053, -18.092, 22.518], [-10.549, -22.406, 22.518], [-8.042, -21.544, 22.518], [-12.555, -20.681, 22.518], [-8.543, -24.132, 22.518], [-13.056, -23.269, 22.518]]}, "structure_relaxed_by_DFT": {"cell_angstrom": [[-7.02, 0.0, 0.0], [0.0, -12.08, 0.0], [0.0, 0.0, 28.017]], "elements": ["Mo", "Mo", "Mo", "Mo", "C", "C", "C", "C", "Mo", "Mo", "Mo", "Mo", "Mo", "Mo", "Mo", "Mo", "C", "C", "C", "C", "Mo", "Mo", "Mo", "Mo", "Mo", "Mo", "Mo", "Mo", "C", "C", "C", "C", "Mo", "Mo", "Mo", "Mo", "Mo", "Mo", "Mo", "Mo", "C", "C", "C", "C", "Mo", "Mo", "Mo", "Mo", "Mo", "Mo", "Mo", "Mo", "C", "C", "C", "C", "Mo", "Mo", "Mo", "Mo", "Mo", "Mo", "Mo", "Mo", "C", "C", "C", "C", "Mo", "Mo", "Mo", "Mo", "Cu", "Cu", "Cu", "Cu", "Cu", "Cu", "Cu", "Cu", "Cu", "Cu", "Cu", "Cu", "Cu", "Cu", "Cu", "Cu", "Cu", "Cu", "Cu", "Cu", "Cu", "Cu", "Cu", "Cu", "Cu", "Cu", "Cu", "Cu", "Cu", "Cu", "Cu", "Cu", "Cu", "Cu", "Cu", "Cu", "Cu", "Cu", "Cu", "Cu", "Cu", "Cu", "Cu", "Cu", "Cu", "Cu", "Cu", "Cu", "Cu", "Cu", "Cu", "Cu", "Cu", "Cu", "Cu", "Cu"], "positions_angstrom": [[-6.094, -2.262, 5.5], [-6.094, -8.302, 5.5], [-6.236, -5.281, 5.655], [-6.236, -11.321, 5.655], [-1.283, -5.338, 5.688], [-1.283, -11.378, 5.688], [-4.729, -3.767, 5.515], [-4.729, -9.807, 5.515], [-3.352, -5.283, 6.053], [-3.352, -11.323, 6.053], [-3.399, -2.264, 6.266], [-3.399, -8.304, 6.266], [-1.224, -3.729, 7.119], [-1.224, -9.769, 7.119], [-1.192, -0.7, 7.238], [-1.192, -6.74, 7.238], [-4.725, -0.741, 5.513], [-4.725, -6.781, 5.513], [-6.771, -2.256, 7.381], [-6.771, -8.296, 7.381], [-5.303, -0.73, 7.677], [-5.303, -6.77, 7.677], [-5.309, -3.798, 7.677], [-5.309, -9.838, 7.677], [-3.107, -2.226, 8.815], [-3.107, -8.266, 8.815], [-3.076, -5.324, 8.804], [-3.076, -11.364, 8.804], [-5.149, -5.301, 9.147], [-5.149, -11.341, 9.147], [-1.639, -3.759, 9.147], [-1.639, -9.799, 9.147], [-0.207, -5.304, 9.407], [-0.207, -11.344, 9.407], [-0.174, -2.284, 9.443], [-0.174, -8.324, 9.443], [-5.034, -3.752, 10.599], [-5.01, -9.772, 10.57], [-4.991, -0.721, 10.628], [-4.972, -6.75, 10.634], [-0.06, -0.756, 10.889], [-0.044, -6.791, 10.879], [-3.583, -2.272, 10.934], [-3.566, -8.303, 10.946], [-2.136, -0.736, 11.128], [-2.126, -6.78, 11.132], [-2.134, -3.78, 11.16], [-2.123, -9.817, 11.168], [-6.992, -2.278, 12.365], [-6.988, -8.314, 12.34], [-6.936, -5.331, 12.37], [-6.958, -11.356, 12.366], [-1.991, -5.309, 12.615], [-1.997, -11.354, 12.656], [-5.527, -3.78, 12.655], [-5.517, -9.799, 12.57], [-4.065, -5.327, 12.88], [-4.072, -11.343, 12.851], [-4.031, -2.342, 12.972], [-3.984, -8.388, 13.015], [-1.843, -3.655, 13.924], [-1.826, -9.701, 13.96], [-1.953, -0.848, 14.046], [-1.818, -6.809, 14.043], [-3.956, -0.719, 14.355], [-3.813, -6.788, 14.471], [-0.42, -2.217, 14.642], [-0.381, -8.256, 14.581], [-5.949, -0.675, 14.406], [-5.841, -6.783, 14.475], [-6.109, -3.772, 14.606], [-6.042, -9.788, 14.529], [-8.941, -14.591, 16.353], [-13.561, -13.876, 16.557], [-10.866, -12.809, 16.319], [-10.38, -17.287, 15.662], [-8.008, -17.008, 16.155], [-11.376, -15.222, 16.358], [-10.188, -19.89, 16.155], [-7.569, -19.297, 16.43], [-12.588, -17.447, 16.587], [-10.56, -22.382, 16.06], [-8.051, -21.646, 16.457], [-12.466, -20.678, 16.645], [-8.378, -24.022, 16.343], [-12.966, -23.348, 16.567], [-10.455, -14.277, 18.387], [-8.038, -13.43, 18.403], [-12.462, -12.711, 18.401], [-10.939, -16.84, 18.309], [-8.525, -16.02, 18.352], [-13.036, -15.383, 18.326], [-11.562, -19.326, 18.362], [-9.136, -18.614, 18.234], [-13.775, -17.914, 18.451], [-11.972, -22.149, 18.428], [-9.615, -21.171, 18.288], [-7.056, -20.455, 18.46], [-9.991, -23.765, 18.321], [-7.51, -22.973, 18.439], [-12.045, -14.059, 20.347], [-9.538, -13.196, 20.347], [-7.031, -12.334, 20.347], [-12.546, -16.648, 20.347], [-10.039, -15.785, 20.347], [-7.532, -14.922, 20.347], [-13.048, -19.236, 20.347], [-10.541, -18.374, 20.347], [-8.034, -17.511, 20.347], [-13.549, -21.825, 20.347], [-11.042, -20.962, 20.347], [-8.535, -20.099, 20.347], [-11.544, -23.551, 20.347], [-9.036, -22.688, 20.347], [-9.036, -14.634, 22.403], [-13.549, -13.772, 22.403], [-11.042, -12.909, 22.403], [-9.538, -17.223, 22.403], [-7.031, -16.36, 22.403], [-11.544, -15.497, 22.403], [-10.039, -19.812, 22.403], [-7.532, -18.949, 22.403], [-12.045, -18.086, 22.403], [-10.541, -22.4, 22.403], [-8.034, -21.537, 22.403], [-12.546, -20.674, 22.403], [-8.535, -24.126, 22.403], [-13.048, -23.263, 22.403]]}, "notes_on_the_results": {"warnings": ["The film lies on a reconstruction that, when bare, is 0.17 J/m² above the other. The work to part assumes that the face has time to rebuild as it's bared, and would be 3.29 J/m² if it hadn't. A film that is laid cold may stay on the lower reconstruction, where it takes 2.95 J/m² to part.", "The face's reconstructions come from short searches, so the film or the bare face may prefer yet another.", "To fit the cell, the film's area is enlarged by over 5%. The metal's surface energy is that strained film's. The comparison with measurements used unstrained ones, so it doesn't test this one.", "The work to part, the contact angle and any cap on the work of adhesion are the strained film's too. A thick film or a drop would shed the strain, and its values would need a less strained cell."], "why_null": "work_to_part_by_PET_MAD_J_per_m2 and given_back_as_sides_relax_J_per_m2 weren't calculated for the slabs that give the work to part."}, "run_times": ["search of a film's placings with PET-MAD (128 atoms): 168 s on 16 vCPUs (AMD EPYC).", "r²SCAN+rVV10 relaxation of a slab, 5 runs (56 to 128 atoms): 69 to 746 s each on 16 vCPUs (AMD EPYC).", "r²SCAN+rVV10 single point of a bare slab, 2 runs (72 atoms): 24 to 57 s each on 16 vCPUs (AMD EPYC, Intel Xeon).", "r²SCAN+rVV10 single point of a bare film in the DFT code, 2 runs (56 atoms): 27 to 39 s each on 16 vCPUs (AMD EPYC, Intel Xeon).", "r²SCAN+rVV10 single point of a joined cell, 2 runs (128 atoms): 83 to 84 s each on 16 vCPUs (AMD EPYC).", "search of a film's placings with PET-MAD (128 atoms): 99 s on 16 vCPUs (Intel Xeon).", "r²SCAN+rVV10 relaxation of a joined cell (128 atoms): 451 s on 16 vCPUs (Intel Xeon).", "r²SCAN+rVV10 relaxation of a bare slab, 2 runs (72 atoms): 69 to 182 s each on 16 vCPUs (AMD EPYC, Intel Xeon).", "r²SCAN+rVV10 relaxation of a bare film in the DFT code, 2 runs (56 atoms): 380 to 954 s each on 16 vCPUs (Intel Xeon).", "r²SCAN+rVV10 relaxation of a metal's crystal and slab, 4 runs (8 atoms): 21 to 47 s each on 16 vCPUs (AMD EPYC, Intel Xeon)."]}